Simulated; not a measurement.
{"formula": "Mg6ZrO8", "space_group": "Fm-3m", "property": "point defect", "of": {"defect": "interstitial O"}, "method": {"name": "r²SCAN supercell at one k-point, searched from several starting structures in PBEsol, corrected for its size, and set against HSE06's band edges", "program": "VASP 6.6.1, with our DFT code for the band edges and the permittivity, and pydefect 0.10.1 for the correction"}, "notes": ["Charges from 0 to −2 were calculated, in a supercell of 90 atoms whose images lie 10.5 Å apart. There, at one mean-value k-point, away from Γ, VASP relaxed eleven defect structures with PBEsol, and then, with r²SCAN, the best at each charge that the defect held. A relaxation stops, often at its first step in the second functional, once it is predicted to gain under 4 meV more in the first or 8 meV in the second, and that gain is counted. One that runs out of steps may have up to 50 meV left. The size correction (after Kumagai and Oba) uses a static permittivity of 12.2.", "The remaining notes are on the crystal's structure and ground state.", "The gap in r²SCAN is typically 20 to 30% too narrow, by our tests."], "caution": "Some of these results are doubtful; see the notes after them.", "structure": {"cell": {"a": 8.577}, "sites": [["Mg", "24d", 0, 0.25, 0.25], ["Zr", "4a", 0, 0, 0], ["O", "8c", 0.25, 0.25, 0.25], ["O", "24e", 0.2404, 0, 0]], "relaxed_in": "r²SCAN", "starting_structure": "a guess, made by putting other elements into a structure that a learned potential had relaxed, and scaling its cell"}, "values": {"host_band_gap_eV": 6.21, "stable_charges": [0, -1, -2], "further_charges_may_be_stable": true, "transition_levels": [{"charges": "0/-1", "above_valence_band_eV": 1.98, "below_conduction_band_eV": 4.23}, {"charges": "-1/-2", "above_valence_band_eV": 3.75, "below_conduction_band_eV": 2.47}], "formation_energy_with_fermi_level_at_valence_band_top_eV": {"0": 2.83, "-1": 4.81, "-2": 8.55}, "formation_energy_with_fermi_level_in_mid_gap_eV": 1.7, "growth_for_these_energies": {"favours_the_defect": "most", "chemical_potentials_from_elements_at_0_K_eV": {"O": -1.1}, "in_equilibrium_with": ["the phases into which the crystal would decompose, in its place", "O₂ gas at 1000 K and 1 bar"]}, "opposite_growth": {"chemical_potentials_from_elements_at_0_K_eV": {"O": -5.42}, "in_equilibrium_with": ["the phases into which the crystal would decompose, in its place", "solid ZrO₂ from the Materials Project", "solid ZrO (structure by analogy)"], "adds_to_formation_energy_eV": 4.31}, "unpaired_electrons": {"0": 0, "-1": 1, "-2": 0}, "capture_of_a_carrier": {"charge_before": -2, "captures": "hole", "zero_phonon_line_eV": 3.75, "relaxation_energy_eV": 1.67, "mean_phonon_energy_meV": 55, "huang_rhys_factor": 30.0, "classical_barrier_to_nonradiative_capture_eV": 0.65, "emission_peak_if_radiative_eV": 2.08, "emission_width_at_300_K_eV": 0.81}}, "ground_state": {"method": "r²SCAN", "program": "our DFT code", "energy_above_hull_meV_per_atom": 139, "magnetic_order": "none"}, "notes_on_the_results": {"notes": ["The perfect crystal gains by a distortion that a defect or a carrier set off in another calculation, so it is probably unstable at 0 K, and these numbers are for the undistorted form.", "Aligned by the mean electrostatic potential, HSE06's valence-band top lies 0.87 eV below r²SCAN's, and its conduction-band bottom 0.06 eV above r²SCAN's, whose gap is 5.28 eV with the supercell's settings. Unless it is said below, a deep level stays put while those edges move, so its depth changes by that edge's shift.", "At a charge of −2, it has 3 Mg at 1.93 to 2.08 Å, 1 Zr at 2.03 Å and 3 O at 2.30 to 2.34 Å, and one Mg atom has moved 3.0 Å away from it. At a charge of −1, with one unpaired electron and 84% of the atoms' spin on two O, it has 3 O at 2.03 to 2.42 Å, 2 Mg at 2.04 to 2.26 Å and 1 Zr at 2.05 Å, and one Mg atom has moved 3.0 Å away from it. At a charge of 0, it has 1 O at 1.47 Å, and one O atom has moved 0.7 Å away from it.", "These energies put the crystal 139 meV per atom above its competing phases of other formulas, so it is taken as level with them, which narrows the chemical potentials' range or fixes them. From its element at 0 K, whatever else that would form, it costs 1.10 eV less.", "At a charge of −2 the defect can capture a hole from the valence-band top, which frees 3.75 eV. The atoms then move, by 3.2 amu^½ Å in mass-weighted distance, and give 1.67 eV to phonons, so the emission peaks at 2.08 eV. Of that relaxation, 0.46 eV is the correction for the cell's size, mostly for the ions' polarisation beyond it. The motion and its forces are only those within the cell. By the forces that set off that motion, the phonons' mean energy is 55 meV, and so the Huang–Rhys factor is 30. That makes the band 0.72 eV wide at half its height in the cold, and 0.81 eV at 300 K. The two states' parabolas cross 0.65 eV up, which is the classical barrier to capture without light. Any error in HSE06's gap passes into these energies. Stiff modes rule the phonons' mean energy, so the Huang–Rhys factor is a lower bound. The hole is taken from its band's edge, though by this method it first traps itself in this crystal, by 0.58 eV, which would lower the zero-phonon line by as much. In our tests in GaN, this method's emission peaks were 0.15 to 0.9 eV too low.", "No run was made at a positive charge, since the search stops where PBEsol shows no level of the defect's own for more holes, so such a state isn't ruled out.", "O₂ is taken as no richer than at 1000 K and 1 bar, and all else is at 0 K. With the Fermi level less than 1.94 eV below the conduction-band bottom its energy is below zero, so it would form until it had pushed the Fermi level back. No growth is in equilibrium with so unstable a crystal. Its own atoms' chemical potentials are on average 0.14 eV higher than those that are used, and one element's may be many times that, which would shift the formation energies, but not the levels.", "Each charge's spin was chosen at a k-point that splits degenerate levels, and in PBEsol unless another came close there, so a higher one may be the true one. Only its likeliest places were calculated, so a lower one may have been missed. At a charge of −2 and −1 it has pushed one Mg so far that it may have taken that atom's site, and left that atom as the interstitial. The two may then cost less apart. Only the nearest neighbours are listed, so longer bonds may be left out. HSE06 often makes so wide a gap too narrow, by a few tenths of an eV or, in the widest, by over 2 eV, so levels may lie further from one edge or both than is given, and one just inside the true gap may be missed. The edges' error also passes into the formation energies of charged states, and of those with a shallow or localised carrier."], "on_the_method": {"known_error": "This sort of defect wasn't checked systematically, but donors' levels deeper than 0.1 eV were 0.4 eV from measured ones on average, and anion vacancies' 0.6 eV; formation energies were 0.5 eV off for Schottky and Frenkel pairs, nearly all in halides, and a like calculation of neutral oxygen vacancies was 0.8 eV off."}}, "run_times": {"this_property": ["Our DFT code, r²SCAN single point (15 atoms, 4×4×4 k-mesh): 4 s on 4 vCPUs (AMD EPYC).", "Our DFT code, HSE06 single point with band energies (15 atoms, 3×3×3 k-mesh, bands at 1 k-point): 13 s on 16 vCPUs (AMD EPYC).", "Our DFT code, r²SCAN single point with band energies (15 atoms, 5×5×5 k-mesh, bands at 4 k-points): 6 s on 4 vCPUs (AMD EPYC).", "Our DFT code, r²SCAN DFPT Γ-point phonons, permittivity and Born charges with their ground state (15 atoms, 4×4×4 k-mesh, further k-points of its own for the field's response): 17 s on 16 vCPUs (AMD EPYC).", "pydefect, finite-size charge corrections, 9 runs: 2 to 3 s each on 4 vCPUs (AMD EPYC), summing to 20 s.", "Its runs, timed or not, include those on the perfect crystal, and any on an element, but not those behind its hull of competing phases."]}}